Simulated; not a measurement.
{"formula": "TlBaMnBr5", "space_group": "C2/c", "property": "relaxed structure and formation energy", "method": {"name": "r²SCAN+U+rVV10 (U = 1.7 eV on Mn)", "program": "our DFT code", "known_error": "On oxides and halides with a U in our tests, it missed measured formation enthalpies by 0.03 eV per atom and volumes by 2% on average. Its competing phases and elements may have used any of our builds. Put on one zero, their energies agreed within 0.13 meV per atom in nine of ten, but about one magnetic run in fifty ended in another state."}, "notes": ["A learned potential took the relaxation's first steps, and DFT finished it. No distortion of lower symmetry was looked for, except any that an order of spins or orbitals brings, so the crystal may be unstable against one.", "The values with spin–orbit coupling rest on a further run, with no atom moved and the spins started along c. All the others leave it out. In our tests on six compounds, our DFT code and VASP differed by 0.01 eV per atom on average in the coupling's effect on the formation energy.", "The hull is built from a list of measured and predicted phases of these elements, in the same method. Most of those were relaxed by a learned potential and then loosely by DFT, which in a few left the potential's cell as it was.", "The energies of the metals with a U, and of O₂, F₂ and Cl₂, each have a shift that is fitted to measured formation enthalpies.", "A label such as Br1 counts that element's sites, in the structure's order.", "Our list of phases has no other structure of this formula, so none was compared.", "In our tests on five chlorides and bromides, the gap in r²SCAN with a U was up to 1.5 eV too narrow.", "With spin–orbit coupling a gap in r²SCAN+U+rVV10 is usually too narrow, so it needn't be nearer the real one than the gap without.", "r²SCAN+U+rVV10 can choose the wrong magnetic order, or give one to a crystal that really has none."], "caution": "Some of these results are doubtful; see the notes after them.", "values": {"formation_energy_eV_per_atom": -1.552, "energy_above_hull_meV_per_atom": 131, "band_gap_eV": 4.32, "gap_is_direct": false, "least_direct_gap_eV": 4.36, "density_g_per_cm3": 4.3, "volume_Å3_per_atom": 38.41, "magnetic_order": "antiferromagnetic", "kind_of_order_is_decided_in_this_method": false, "net_moment_μB_per_formula_unit": 0.0, "formation_energy_with_spin_orbit_eV_per_atom": -1.527, "band_gap_with_spin_orbit_eV": 3.93, "dimensions_of_bonding": 3, "is_polar": false, "nearest_neighbours_Å": {"Mn–Br": 2.51, "Ba–Br": 3.09, "Tl–Br": 3.15}, "neighbours": {"Tl": "5 Br (1 at 3.15, 2 at 3.29 and 2 at 3.45 Å) [2 more Br at 4.00 Å]", "Ba": "6 Br (2 at 3.09, 2 at 3.21 and 2 at 3.27 Å) [BaBr₆ octahedron, angles 80 to 100°]", "Mn": "4 Br (2 at 2.51 and 2 at 2.53 Å) [MnBr₄ tetrahedron, angles 105 to 114°]", "Br1": "2 Ba at 3.09 Å and 1 Tl at 3.15 Å", "Br2": "1 Mn at 2.51 Å, 1 Ba at 3.21 Å and 1 Tl at 3.29 Å", "Br3": "1 Mn at 2.53 Å, 1 Ba at 3.27 Å and 1 Tl at 3.45 Å"}, "lowest_mixture_of_other_formulas": [{"formula": "TlMnBr3", "space_group": "Pnma", "share_of_atoms": 0.625, "formation_energy_eV_per_atom": -1.159, "structure_is_by_analogy": true}, {"formula": "BaBr2", "space_group": "Pnma", "share_of_atoms": 0.375, "formation_energy_eV_per_atom": -2.556, "structure_is_from": "the Materials Project"}], "energy_above_that_mixture_meV_per_atom": 131}, "structure": {"cell": {"a": 9.517, "b": 13.19, "c": 10.412, "beta": 109.88}, "sites": [["Tl", "4e", 0, 0.365, 0.25], ["Ba", "4a", 0, 0, 0], ["Mn", "4e", 0, 0.6811, 0.25], ["Br", "4e", 0, 0.1258, 0.25], ["Br", "8f", 0.1482, 0.206, 0.6493], ["Br", "8f", 0.1568, 0.4266, 0.9479]], "relaxed_in": "r²SCAN+U+rVV10 (U = 1.7 eV on Mn)", "before_relaxation": {"source": "a calculated one from the Alexandria database", "space_group": "C2/c", "cell": {"a": 9.866, "b": 13.231, "c": 11.25, "beta": 112.6}, "sites": [["Tl", "4e", 0, 0.3532, 0.25], ["Ba", "4a", 0, 0, 0], ["Mn", "4e", 0, 0.6808, 0.25], ["Br", "4e", 0, 0.1101, 0.25], ["Br", "8f", 0.1391, 0.208, 0.6552], ["Br", "8f", 0.1549, 0.4339, 0.9287]]}}, "notes_on_the_results": {"notes": ["The lowest orders that were compared lie within 1 meV per magnetic atom of each other, so in this method the crystal would order only below about 10 K, if at all, unless other pairs of spins couple more strongly.", "Through its 5 Br, Tl shares edges with 2 Ba and 1 Mn, and corners with 2 Ba and 2 Mn. Through its 6 Br, Ba shares edges with 2 Tl, and corners with 2 Tl, 2 Ba (Ba–Br–Ba 115°) and 4 Mn. Through its 4 Br, Mn shares an edge with 1 Tl, and corners with 2 Tl and 4 Ba.", "The formation energy is relative to hcp Tl, bcc Ba, Mn's fitted energy and solid Br₂.", "The magnetic order is undecided, since the lowest states are too close to rank with confidence.", "The gap depends on the order: in r²SCAN+U+rVV10 and on the same k-points, another state, with a net moment of 5.0 μB per formula unit, has a gap that is 0.07 eV narrower.", "Occupations of the d shells' natural orbitals, out of 1 for each spin, with U = 1.7 eV on Mn: Mn, majority 1.00 × 4, 0.99 and minority 0.08, 0.07 × 2, 0.04, 0.03.", "The band gap is indirect, from a point near k = (0.57, 0, 0.19) to a point near k = (0.25, 0, −0.28). The least direct gap lies at a point near k = (0.36, 0, −0.33). Here k is in the reciprocal axes of the conventional cell."]}, "run_times": {"relaxation_and_ground_state": ["The learned potential PET-OMat, first guess at the structure, which DFT may not use (16 atoms): 10 s on 4 vCPUs (AMD EPYC).", "Our DFT code, r²SCAN+U+rVV10 single point, 16 runs (spin-polarised): from 9 s (16 atoms, 30 k-points, light settings) to 31 s (32 atoms, 24 k-points, light settings) on 16 vCPUs, summing to 4.9 min.", "Our DFT code, r²SCAN+U+rVV10 single point, 4 runs (16 atoms, spin-polarised, light settings): from 21 s to 34 s (both of those: 16 k-points) on 4 vCPUs (Intel Xeon), summing to 1.8 min.", "Our DFT code, r²SCAN+U+rVV10 relaxation, 4 runs (16 atoms, spin-polarised): from 10 s (18 k-points, 2 steps) to 81 s (84 k-points, 2 steps) on 16 vCPUs (Intel Xeon), summing to 2.8 min.", "Our DFT code, r²SCAN+U+rVV10 single point with band energies, 4 runs (16 atoms, spin-polarised): from 20 s (12 k-points, bands at 13 k-points) to 84 s (84 k-points, bands at 54 k-points) on 16 vCPUs (Intel Xeon), summing to 3.9 min.", "Our DFT code, r²SCAN+U+rVV10+SOC single point with band energies, 2 runs (16 atoms, 12 k-points): 48 s (bands at 13 k-points) and 90 s (with a search for the band edges over many further k-points) on 16 vCPUs (Intel Xeon).", "Together these used 3.8 vCPU-hours."]}}